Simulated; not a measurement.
{"formula": "FeTa2S6", "space_group": "Cm", "property": "Raman spectrum", "method": {"name": "harmonic modes at Γ, from force constants by displacements in r²SCAN+rVV10, and Born charges and Raman tensors by perturbation theory in r²SCAN, with Placzek's formula for a powder's areas at 532 nm and 300 K, off resonance", "program": "The DFT code, with our own scripts for the modes, their symmetries and their areas", "known_error": "In our tests on 40 insulators, half of 110 measured Raman lines were met within 1.4%, and nine in ten within 7%; the line of largest area was the one that is measured strongest in 8 of 10 crystals (whose spectra we took from memory), and no efficiency was set against a measured one."}, "notes": ["Strongest means of largest area. Widths aren't calculated, and a narrow line may stand taller.", "Only a few kinds of bond are examined in naming a mode's motion, so it may also stretch others.", "Polar modes are given at their transverse frequencies, with only the Raman area that is scattered within about 15 cm⁻¹ of those. Their longitudinal and oblique waves scatter at other frequencies, and are left out of the lines, the total and the shares.", "Stability away from Γ wasn't calculated.", "The values leave out spin–orbit coupling.", "The remaining notes are on the crystal's structure and ground state.", "The gap in r²SCAN+rVV10 is typically 20 to 30% too narrow, by our tests."], "caution": "Some of these results are doubtful; see the notes after them.", "structure": {"cell": {"a": 5.59, "b": 9.678, "c": 6.384, "beta": 106.78}, "sites": [["Fe", "2a", 0, 0, 0], ["Ta", "4b", -0.0003, 0.3333, 0.0004], ["S", "2a", 0.6031, 0, 0.7535], ["S", "2a", 0.7646, 0, 0.2456], ["S", "4b", 0.0765, 0.1582, 0.754], ["S", "4b", 0.2392, 0.1582, 0.2468]], "relaxed_in": "r²SCAN+rVV10", "starting_structure": "a calculated one, made by putting other elements into a structure from the Materials Project or the Crystallography Open Database and relaxing it with the learned potential PET-OMat"}, "values": {"lines_allowed_by_symmetry": 24, "strongest_line_cm-1": 414, "strongest_line_percent_of_area": 24, "strongest_line_efficiency_1e-9_per_cm_per_sr": 2500, "total_efficiency_1e-9_per_cm_per_sr": 11000, "lines": [{"frequency_cm-1": 108, "symmetry": "A″", "area_percent_of_strongest": "<1", "kinetic_energy_and_motion": "Ta 85%"}, {"frequency_cm-1": 152, "symmetry": "A′", "area_percent_of_strongest": 40, "kinetic_energy_and_motion": "Ta 86%"}, {"frequency_cm-1": 153, "symmetry": "A″", "area_percent_of_strongest": 39, "kinetic_energy_and_motion": "Ta 87%"}, {"frequency_cm-1": 181, "symmetry": "A″", "area_percent_of_strongest": "<1", "kinetic_energy_and_motion": "Fe 43%, S 33%, Ta 24%"}, {"frequency_cm-1": 181, "symmetry": "A′", "area_percent_of_strongest": "<1", "kinetic_energy_and_motion": "Fe 43%, S 33%, Ta 24%"}, {"frequency_cm-1": 197, "symmetry": "A′", "area_percent_of_strongest": "<1", "kinetic_energy_and_motion": "S 40%, Fe 37%, Ta 22%"}, {"frequency_cm-1": 241, "symmetry": "A″", "area_percent_of_strongest": 5, "kinetic_energy_and_motion": "S 100%; stretches Fe–S"}, {"frequency_cm-1": 243, "symmetry": "A′", "area_percent_of_strongest": 5, "kinetic_energy_and_motion": "S 100%; stretches Fe–S"}, {"frequency_cm-1": 299, "symmetry": "A″", "area_percent_of_strongest": "<1", "kinetic_energy_and_motion": "S 85%; stretches Ta–S"}, {"frequency_cm-1": 303, "symmetry": "A′", "area_percent_of_strongest": 3, "kinetic_energy_and_motion": "S 100%; stretches Ta–S"}, {"frequency_cm-1": 303, "symmetry": "A″", "area_percent_of_strongest": 3, "kinetic_energy_and_motion": "S 100%; stretches Ta–S"}, {"frequency_cm-1": 310, "symmetry": "A′", "area_percent_of_strongest": 24, "kinetic_energy_and_motion": "S 100%; stretches Fe–S"}, {"frequency_cm-1": 334, "symmetry": "A″", "area_percent_of_strongest": 36, "kinetic_energy_and_motion": "S 70%, Fe 26%; stretches Fe–S"}, {"frequency_cm-1": 334, "symmetry": "A′", "area_percent_of_strongest": 40, "kinetic_energy_and_motion": "S 74%, Fe 20%; stretches Fe–S and Ta–S"}, {"frequency_cm-1": 337, "symmetry": "A″", "area_percent_of_strongest": 10, "kinetic_energy_and_motion": "S 99%; stretches Ta–S"}, {"frequency_cm-1": 338, "symmetry": "A″", "area_percent_of_strongest": 5, "kinetic_energy_and_motion": "S 99%; stretches Ta–S"}, {"frequency_cm-1": 340, "symmetry": "A′", "area_percent_of_strongest": 22, "kinetic_energy_and_motion": "S 99%; stretches Ta–S"}, {"frequency_cm-1": 343, "symmetry": "A′", "area_percent_of_strongest": 34, "kinetic_energy_and_motion": "S 64%, Fe 24%; stretches Fe–S and Ta–S"}, {"frequency_cm-1": 343, "symmetry": "A″", "area_percent_of_strongest": 40, "kinetic_energy_and_motion": "S 69%, Fe 18%; stretches Ta–S and Fe–S"}, {"frequency_cm-1": 347, "symmetry": "A′", "area_percent_of_strongest": 3, "kinetic_energy_and_motion": "S 73%, Fe 17%; stretches Fe–S and Ta–S"}, {"frequency_cm-1": 393, "symmetry": "A′", "area_percent_of_strongest": 4, "kinetic_energy_and_motion": "S 87%; stretches Ta–S"}, {"frequency_cm-1": 396, "symmetry": "A″", "area_percent_of_strongest": 6, "kinetic_energy_and_motion": "S 87%; stretches Ta–S"}, {"frequency_cm-1": 404, "symmetry": "A′", "area_percent_of_strongest": 1, "kinetic_energy_and_motion": "S 55%, Fe 36%; stretches Fe–S and Ta–S"}, {"frequency_cm-1": 414, "symmetry": "A′", "area_percent_of_strongest": 100, "kinetic_energy_and_motion": "S 100%; stretches Ta–S"}], "optical_modes_by_where_symmetry_allows_them": {"Raman and infrared": "13A′ + 11A″"}, "mean_electronic_permittivity": 11.74}, "ground_state": {"method": "r²SCAN+rVV10", "program": "dft", "energy_above_hull_meV_per_atom": 42, "magnetic_order": "none"}, "notes_on_the_results": {"notes": ["In the vibration at 414 cm⁻¹, with the largest move of an atom taken as 0.1 Å, the first-order changes of length include +0.02 to +0.03 Å for Fe–S (2.32 Å long) and +0.06 to +0.07 Å for Ta–S (2.43 to 2.44 Å long).", "For the three strongest lines, the sites with at least 15% of the kinetic energy are: S4 (33%), S3 (30%) and S2 (22%) in the A′ line at 414 cm⁻¹; S2 (30%) and Fe (18%) in the A″ line at 343 cm⁻¹; S3 (35%), Fe (20%) and S1 (17%) in the A′ line at 334 cm⁻¹. An element's sites are numbered in the structure's order.", "With a least direct gap of only 1.47 eV in r²SCAN+rVV10, the Raman strengths are rough, and in our test a gap of 1.2 eV gave ZnO the wrong strongest line. They grow fast as a gap narrows, so any error in the gap shows in them, and a laser of 2.33 eV that is near the real gap, or above it, gives other strengths, by resonance."]}, "run_times": {"this_property": ["r²SCAN+rVV10 finite-difference Γ-point phonons with their ground state (9 atoms, 180 k-points): 87 s on 16 vCPUs (AMD EPYC).", "r²SCAN DFPT permittivity and Born charges with their ground state (9 atoms, 180 k-points, further k-points of its own for the field's response): 31 s on 16 vCPUs (AMD EPYC).", "r²SCAN DFPT Raman tensors and χ⁽²⁾ with their ground state (9 atoms, 4×4×4 k-mesh, 180-point k-mesh for the density and further k-points of its own for the field's response): 8.3 min on 16 vCPUs (Intel Xeon).", "Together these used 2.7 vCPU-hours."]}}